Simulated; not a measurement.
{"formula": "Hf2ZrInC", "space_group": "P4/mmm", "property": "Bader charges", "method": {"name": "r²SCAN, with Bader's analysis of the density", "program": "our DFT code", "known_error": "In our tests on over 100 crystals, our DFT code's and VASP's mean charges of an element differed by 0.01 e in the median, and by about 0.3 e at most, in perchlorates, where our DFT code's match a calculation with all the electrons."}, "notes": ["A Bader charge is not an oxidation state: in a salt it's usually smaller, and in an alloy it also counts how the atoms share the space.", "Our own script averages the atoms' charges, and gives any maximum of the density on a bond between two like atoms of a non-metal or metalloid to those atoms.", "Electrons between the atoms, as in an electride, count as an atom's unless the density has a maximum there.", "The values leave out spin–orbit coupling."], "structure": {"cell": {"a": 4.493, "c": 4.583}, "sites": [["Hf", "2e", 0, 0.5, 0.5], ["Zr", "1a", 0, 0, 0], ["In", "1c", 0.5, 0.5, 0], ["C", "1b", 0, 0, 0.5]], "relaxed_in": "r²SCAN", "starting_structure": "a calculated one from the Alexandria database"}, "values": {"mean_charges_e": {"Hf": 1.28, "Zr": 1.33, "In": -1.47, "C": -2.44}, "mean_basin_volumes_Å3": {"Hf": 16.4, "Zr": 15.7, "In": 29.4, "C": 14.6}}, "ground_state": {"method": "r²SCAN", "program": "our DFT code", "energy_above_hull_meV_per_atom": 94, "magnetic_order": "none"}, "run_times": {"this_property": ["Our DFT code, r²SCAN single point with Bader charges (5 atoms, 896 k-points): 30 s on 4 vCPUs (Intel Xeon)."]}}